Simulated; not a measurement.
{"material": "Hf0.5Zr0.5O2 with Te on 6.25% of the cation sites, stress-free", "series": ["Hf0.5Zr0.5O2 with 2 X on cation sites, in a cell of 32 formula units, stress-free: the element X changes", "Hf0.5Zr0.5O2 with n Te on cation sites, in a cell of 32 formula units, stress-free: the number n changes", "Fluorite oxides with 2 Te on cation sites, in a cell of 32 formula units, stress-free: the host changes"], "method": "Plane-wave PAW DFT in our DFT code, with static nuclei, in a neutral periodic cell of 32 formula units, Hf15Zr15Te2O64. Structures were searched with the learned potential PET-MAD, which also proposed the steps, and relaxed on r²SCAN+rVV10's forces at the k-point (¼, ¼, ¼). Values in r²SCAN, PBEsol and LDA are each relaxed again in that functional, on its own lattice, and HSE06's are single points on the r²SCAN+rVV10 structures. Energies, gaps and charges are taken on four k-points that include Γ, after a search for lower electronic states, which also tries spin in the main method, and in the others if the gap is narrow. A gap is between the last filled and the first empty level there, a defect's included. The smooth cutoff is centred at 570 eV, or 510 eV in HSE06. The cell's edges are free and its angles held. The polar phase's long axis is a, its polar and spacer layers alternate along b, and its polar axis is c. Space groups are those of the pure oxides. The starting state was tested for a plateau by relaxing its atoms further, towards 0.001 eV/Å, and then its cell if they moved, and any fall of over 0.5 meV per formula unit was kept. The reversed states and any minimum on a route weren't tested so. The cations are in one fixed quasi-random arrangement. Coordinations are Hoppe's effective ones, with their weighted bond lengths. The dopants' and vacancies' sites aren't searched again in the reversed state, so it can differ in energy. Uniform reversal is a climbing elastic band on which the rows of anions along c are held in step, as is the ions' net shift along a and b. The atoms are otherwise free. A barrier is its top over the starting state. That top wasn't tested for a second unstable direction, so a lower way may lie beside it. The polarisation is half the charge that a reversal moves along c, by Berry phases. Those phases, and the images' and the reversed state's energies, are at (¼, ¼, ¼). The steepest slope is the field along c at which the band's own path would run downhill throughout. Nothing is relaxed in a field, so it only estimates the intrinsic coercive field. Real films switch by nuclei and moving walls, at lower fields. The free path holds no atoms, and its barrier depends on the cell's size. It was searched with PET-MAD, on which its way between the saddles rests. The other methods have only the saddle that is highest in the main one.", "known_errors": ["The checks against measurements give mean differences, for r²SCAN+rVV10 unless another method is named. Our marks were set beforehand. A value's is in brackets, and changes between compositions or stresses have to be within 50% of their size, with 80% going the right way.", "The polarisation by the tetragonal route, against spontaneous ones inferred from Y-doped HfO2 films: 12% off on 3 values (mark 20%). This met our marks.", "That polarisation, against √3 times the remanent one of (111) HfO2 films with Ce, Y or Zr: 2.1 times as large on 5 values (mark 20%); the changes are 46% off; 2 of 2 go the right way. This missed our marks. A remanent value counts only the part of a film that is polar and switches.", "The steepest slope of a uniform reversal's energy against its polarisation, on the route where it's least, against the coercive fields along c of (111) HfO2 films with Ce, Y or Zr: 7.7 times as large on 5 values (mark 50%). This missed our marks. Films switch by nuclei and moving walls.", "Barriers have no measured values. Other dopants weren't checked, nor the effects of vacancies or strain.", "VASP's r²SCAN+rVV10 differs by 4% on 22 barriers (of 74 meV per formula unit on average).", "In undoped crystals, on 24 barriers (of 106 meV per formula unit on average), the differences from the RPA are 5% for r²SCAN+rVV10, 7% for r²SCAN, 5% for PBEsol, 9% for LDA and 12% for HSE06.", "The free path is searched twice, the second time harder, and the lower sound one is kept. ", "Our DFT code warns that the Berry phases' mesh is coarse, but 2×2×4 k-points changed 15 polarisations by 0.3% at most.", "Another quasi-random arrangement of the dopants changed 48 uniform barriers by 11% on average, and 37 meV per formula unit at most."], "starting_state": {"r²SCAN+rVV10": {"a_b_c_A": [5.276, 5.055, 5.074], "volume_per_cation_site_A3": 33.83, "by_element": {"Te": {"coordination": 4.5, "bond_A": 2.06, "bader_charge_e": 2.48}, "Hf": {"coordination": 6.8, "bond_A": 2.135, "bader_charge_e": 2.73}, "Zr": {"coordination": 6.8, "bond_A": 2.148, "bader_charge_e": 2.69}, "O": {"coordination": 3.4, "bond_A": 2.136, "bader_charge_e": -1.35}}, "mean_anion_shifts_from_fluorite_A": {"tetragonal_along_a": 0.358, "polar_along_c": 0.279, "antipolar_along_c": 0.297}}, "gap_eV": {"r²SCAN+rVV10": 3.64, "HSE06": 4.55}}, "uniform_reversal": {"by the tetragonal structure": {"motion": "The threefold oxygens go back through their fluorite sites, and the same layers end polar.", "barrier_meV_per_formula_unit": {"r²SCAN+rVV10": 78.8, "r²SCAN": 76.0, "PBEsol": 71.8, "LDA": 68.8, "HSE06": 73.8}, "polarisation_uC_per_cm2": {"r²SCAN+rVV10": 49.9, "r²SCAN": 48.0, "PBEsol": 50.6, "LDA": 52.7}, "steepest_slope_as_a_field_there_and_back_MV_per_cm": {"r²SCAN+rVV10": [23.2, 18.4], "r²SCAN": [21.3, 16.2], "PBEsol": [20.1, 16.8], "LDA": [20.7, 20.1]}, "reversed_state's_energy_meV_per_formula_unit": {"r²SCAN+rVV10": 3.1, "r²SCAN": 3.3, "PBEsol": 2.5, "LDA": 2.4}, "r²SCAN+rVV10": {"tetragonal_minimum": "yes", "anions'_mean_travel_against_the_cations_A": 0.559, "effective_charge_of_an_anion_over_that_travel_e": -1.88, "images": {"charge_switched_uC_per_cm2": [0.0, 6.0, 12.1, 20.1, 29.3, 39.1, 49.9, 60.4, 66.4, 77.1, 86.6, 93.6, 99.8], "energy_meV_per_formula_unit": [0.0, 12.2, 41.4, 70.9, 78.8, 74.8, 69.2, 73.8, 76.7, 67.2, 40.3, 14.0, 3.1], "largest_force_left_eV_per_A": 0.07}}, "top": {"r²SCAN+rVV10": {"a_b_c_A": [5.237, 5.094, 5.101], "volume_per_cation_site_A3": 34.02, "by_element": {"Te": {"coordination": 4.5, "bond_A": 2.07, "bader_charge_e": 2.5}, "Hf": {"coordination": 6.2, "bond_A": 2.119, "bader_charge_e": 2.73}, "Zr": {"coordination": 6.5, "bond_A": 2.143, "bader_charge_e": 2.7}, "O": {"coordination": 3.1, "bond_A": 2.129, "bader_charge_e": -1.35}}, "mean_anion_shifts_from_fluorite_A": {"tetragonal_along_a": 0.297, "polar_along_c": 0.102, "antipolar_along_c": 0.081}}, "gap_eV": {"r²SCAN+rVV10": 3.8, "HSE06": 4.7}}}, "with the layers changing roles": {"motion": "The spacer layers turn polar as the polar ones turn into spacers. Halfway is the Pbcn structure, or the tetragonal one where the antipolar shift vanishes.", "barrier_meV_per_formula_unit": {"r²SCAN+rVV10": 101.6, "r²SCAN": 69.6, "PBEsol": 95.4, "HSE06": 53.6}, "HSE06_along_the_band": {"about": "The r²SCAN+rVV10 top is image 4, where the start is 0. HSE06 was run on each inner image whose r²SCAN+rVV10 energy over the start is positive and exceeds 80% of HSE06's at that top, and its highest counts as its top. Its own path wasn't relaxed.", "energy_by_image_meV_per_formula_unit": {"2": 34.9, "3": 53.6, "4": 47.0, "5": 40.6, "6": 34.3, "7": 43.8, "8": 50.0, "9": 48.0, "10": 32.1}}, "another_way": "In r²SCAN+rVV10 this band keeps an antipolar shift halfway, as the Pbcn structure does. A second band to the same state, begun by the tetragonal structure, has a barrier of 82.2 meV per formula unit. So this route's other values aren't for the lowest way to that state.", "polarisation_uC_per_cm2": {"r²SCAN+rVV10": 49.7, "r²SCAN": 47.8, "PBEsol": 50.4, "LDA": 52.5}, "steepest_slope_as_a_field_there_and_back_MV_per_cm": {"r²SCAN+rVV10": [16.4, 15.4], "r²SCAN": [13.0, 12.1], "PBEsol": [16.1, 14.9]}, "reversed_state's_energy_meV_per_formula_unit": {"r²SCAN+rVV10": 0.0, "r²SCAN": -0.1, "PBEsol": -0.1, "LDA": 0.0}, "no_field": "In LDA the band takes another way, or is too irregular for one.", "antipolar_shift_near_halfway_A": {"r²SCAN+rVV10": 0.38, "r²SCAN": 0.39, "PBEsol": 0.38, "LDA": 0.01}, "r²SCAN+rVV10": {"anions'_mean_travel_against_the_cations_A": 0.557, "effective_charge_of_an_anion_over_that_travel_e": -1.88, "images": {"charge_switched_uC_per_cm2": [0.0, 9.6, 21.6, 34.3, 44.3, 48.2, 49.6, 52.3, 57.9, 67.0, 78.4, 89.8, 99.4], "energy_meV_per_formula_unit": [0.0, 15.8, 56.0, 91.3, 101.7, 101.0, 99.7, 100.8, 97.2, 82.0, 51.9, 15.7, 0.0], "largest_force_left_eV_per_A": 0.08}}, "top": {"r²SCAN+rVV10": {"a_b_c_A": [5.609, 5.019, 5.178], "volume_per_cation_site_A3": 36.44, "by_element": {"Te": {"coordination": 5.5, "bond_A": 2.119, "bader_charge_e": 2.5}, "Hf": {"coordination": 5.8, "bond_A": 2.084, "bader_charge_e": 2.74}, "Zr": {"coordination": 5.7, "bond_A": 2.098, "bader_charge_e": 2.7}, "O": {"coordination": 2.9, "bond_A": 2.093, "bader_charge_e": -1.35}}, "mean_anion_shifts_from_fluorite_A": {"tetragonal_along_a": 0.523, "polar_along_c": 0.038, "antipolar_along_c": 0.348}}, "gap_eV": {"r²SCAN+rVV10": 3.47, "HSE06": 4.31}}}, "across the cation planes": {"motion": "The threefold oxygens go on through a plane of cations, by the Pbcm structure. That moves charge the opposite way to the other two routes.", "barrier_meV_per_formula_unit": {"r²SCAN+rVV10": 158.4, "r²SCAN": 168.2, "PBEsol": 159.3, "LDA": 158.4, "HSE06": 185.6}, "polarisation_uC_per_cm2": {"r²SCAN+rVV10": 70.6, "r²SCAN": 71.8, "PBEsol": 70.2, "LDA": 70.0}, "steepest_slope_as_a_field_there_and_back_MV_per_cm": {"r²SCAN+rVV10": [17.3, 17.4], "r²SCAN": [18.2, 18.3], "PBEsol": [17.0, 17.1], "LDA": [17.3, 17.5]}, "reversed_state's_energy_meV_per_formula_unit": {"r²SCAN+rVV10": 0.7, "r²SCAN": 0.7, "PBEsol": 0.5, "LDA": 0.5}, "r²SCAN+rVV10": {"anions'_mean_travel_against_the_cations_A": 0.712, "effective_charge_of_an_anion_over_that_travel_e": -2.09, "images": {"charge_switched_uC_per_cm2": [0.0, 7.8, 18.6, 33.7, 51.5, 70.4, 88.0, 105.6, 121.8, 133.4, 141.1], "energy_meV_per_formula_unit": [0.0, 10.7, 43.5, 97.2, 142.0, 158.3, 144.0, 102.8, 46.8, 10.9, 0.7], "largest_force_left_eV_per_A": 0.08}}, "top": {"r²SCAN+rVV10": {"a_b_c_A": [5.304, 4.99, 5.02], "volume_per_cation_site_A3": 33.22, "by_element": {"Te": {"coordination": 4.9, "bond_A": 2.08, "bader_charge_e": 2.47}, "Hf": {"coordination": 6.2, "bond_A": 2.116, "bader_charge_e": 2.72}, "Zr": {"coordination": 6.2, "bond_A": 2.128, "bader_charge_e": 2.68}, "O": {"coordination": 3.0, "bond_A": 2.109, "bader_charge_e": -1.34}}, "mean_anion_shifts_from_fluorite_A": {"tetragonal_along_a": 0.37, "polar_along_c": 0.628, "antipolar_along_c": 0.628}}, "gap_eV": {"r²SCAN+rVV10": 3.72, "HSE06": 4.59}}}}, "easiest_uniform_route": {"r²SCAN+rVV10": "by the tetragonal structure", "r²SCAN": "with the layers changing roles", "PBEsol": "by the tetragonal structure", "HSE06": "with the layers changing roles", "note": "r²SCAN+rVV10 counts the second band with the layers changing roles. The other methods have only the first bands."}, "lowest_free_path_found": {"search": "PET-MAD relaxed 14 paths, towards 3 reversed states. The one that was kept, by its r²SCAN+rVV10 top, began as the route across the cation planes, taken by single rows of oxygen. It has 5 high summits in PET-MAD, of which r²SCAN+rVV10 refined 2. No path began from the second, lower band with the layers changing roles, which might have led to a lower one.", "barrier_meV_per_formula_unit": {"r²SCAN+rVV10": 51.8, "r²SCAN": 54.6, "PBEsol": 50.8, "LDA": 51.6}, "PET-MAD": {"deepest_well_on_the_way_under_both_polar_states_meV_per_formula_unit": 8}, "r²SCAN+rVV10": {"barrier_eV_per_cell": 1.66, "barrier_over_the_lowest_uniform_one": 0.66, "rows_of_oxygen_at_the_top": {"under a fifth of the way": 0, "on their way": 3, "over four fifths of the way": 5}}, "top": {"r²SCAN+rVV10": {"a_b_c_A": [5.272, 5.03, 5.076], "volume_per_cation_site_A3": 33.66, "by_element": {"Te": {"coordination": 4.7, "bond_A": 2.074, "bader_charge_e": 2.47}, "Hf": {"coordination": 6.7, "bond_A": 2.134, "bader_charge_e": 2.73}, "Zr": {"coordination": 6.6, "bond_A": 2.143, "bader_charge_e": 2.69}, "O": {"coordination": 3.3, "bond_A": 2.132, "bader_charge_e": -1.35}}, "mean_anion_shifts_from_fluorite_A": {"tetragonal_along_a": 0.311, "polar_along_c": 0.827, "antipolar_along_c": 0.805}}, "gap_eV": {"r²SCAN+rVV10": 3.64, "HSE06": 4.54}}}, "changes": {"from": "Hf0.5Zr0.5O2, stress-free", "the barrier to uniform reversal by the tetragonal structure, in meV per formula unit": {"r²SCAN+rVV10": 16.6, "r²SCAN": 14.9, "PBEsol": 12.6, "LDA": 11.9, "HSE06": 14.4, "methods_agree_on_the_sign": "yes"}, "the barrier to uniform reversal with the layers changing roles, in meV per formula unit": {"r²SCAN+rVV10": 3.3, "r²SCAN": -0.5, "PBEsol": -1.9, "HSE06": -0.7, "methods_agree_on_the_sign": "too close to tell among these, but there is no value in LDA"}, "the barrier to uniform reversal across the cation planes, in meV per formula unit": {"r²SCAN+rVV10": 10.2, "r²SCAN": 6.4, "PBEsol": 6.9, "LDA": 10.1, "HSE06": 4.1, "methods_agree_on_the_sign": "yes"}, "the barrier on the lowest free path found, in meV per formula unit": {"r²SCAN+rVV10": -5.0, "r²SCAN": -6.8, "PBEsol": -5.5, "LDA": -4.3, "methods_agree_on_the_sign": "yes"}, "the polarisation that reverses by the tetragonal structure, in μC/cm²": {"r²SCAN+rVV10": -3.9, "r²SCAN": -4.0, "PBEsol": -3.9, "LDA": -4.0, "methods_agree_on_the_sign": "yes"}, "the polarisation that reverses across the cation planes, in μC/cm²": {"r²SCAN+rVV10": 3.3, "r²SCAN": 3.3, "PBEsol": 3.2, "LDA": 3.3, "methods_agree_on_the_sign": "yes"}}, "r²SCAN+rVV10_structure_at_the_top_by_the_tetragonal_structure": {"cell_A": [[10.475, 0.0, 0.0], [0.0, 10.187, 0.0], [0.0, 0.0, 10.202]], "fractional_positions": {"Te": "0.9839 0.9851 0.0315; 0.2416 0.4943 0.2495", "Hf": "0.9993 0.0008 0.5138; 0.9919 0.2411 0.7606; 0.0018 0.4890 0.5189; 0.0069 0.7393 0.2819; 0.2626 0.2527 0.5188; 0.2577 0.7452 0.5171; 0.4890 0.2531 0.2600; 0.4982 0.2521 0.7601; 0.5102 0.5055 0.0075; 0.5087 0.5158 0.5050; 0.4874 0.7502 0.2603; 0.7405 0.0087 0.7556; 0.7607 0.2515 0.0074; 0.7484 0.2570 0.5081; 0.7592 0.7441 0.0053", "Zr": "0.0000 0.2480 0.2732; 0.9998 0.5036 0.0126; 0.0038 0.7456 0.7580; 0.2452 0.0035 0.2653; 0.2417 0.0091 0.7557; 0.2570 0.2356 0.0019; 0.2462 0.5009 0.7717; 0.2579 0.7505 0.0068; 0.5121 0.0054 0.0109; 0.5037 0.0068 0.5109; 0.4963 0.7508 0.7610; 0.7378 0.0160 0.2633; 0.7446 0.5095 0.2590; 0.7436 0.5056 0.7553; 0.7589 0.7538 0.5076", "O": "0.1515 0.1420 0.1435; 0.0899 0.1012 0.3728; 0.1415 0.1266 0.6198; 0.1228 0.1468 0.8681; 0.0847 0.4009 0.1696; 0.1376 0.3546 0.4107; 0.0900 0.3859 0.6644; 0.1639 0.3967 0.9237; 0.1504 0.6334 0.1451; 0.1017 0.6188 0.4058; 0.1521 0.6326 0.6495; 0.1019 0.6325 0.8951; 0.0849 0.8808 0.1537; 0.1565 0.8626 0.3927; 0.0925 0.8830 0.6445; 0.1663 0.8793 0.8894; 0.3983 0.1155 0.1434; 0.3465 0.1237 0.3927; 0.3958 0.1213 0.6432; 0.3618 0.1056 0.8915; 0.3342 0.3590 0.1500; 0.4084 0.3670 0.4100; 0.3380 0.3599 0.6640; 0.4135 0.3608 0.9054; 0.3981 0.6119 0.1419; 0.3677 0.6330 0.3993; 0.3998 0.6147 0.6458; 0.3573 0.6150 0.8945; 0.3342 0.8577 0.1576; 0.4072 0.8769 0.3985; 0.3433 0.8644 0.6534; 0.4193 0.8543 0.9151; 0.6440 0.1438 0.1381; 0.5973 0.1426 0.3885; 0.6447 0.1399 0.6378; 0.6062 0.1358 0.8874; 0.5829 0.3950 0.1598; 0.6555 0.3989 0.4059; 0.5881 0.3918 0.6529; 0.6611 0.3899 0.9043; 0.6463 0.6372 0.1334; 0.6087 0.6446 0.3844; 0.6478 0.6362 0.6334; 0.6074 0.6339 0.8854; 0.5883 0.8938 0.1640; 0.6620 0.9014 0.4137; 0.5892 0.8942 0.6578; 0.6669 0.8904 0.9045; 0.8894 0.1348 0.1450; 0.8467 0.1265 0.3939; 0.8926 0.1160 0.6385; 0.8499 0.1206 0.8828; 0.8393 0.3849 0.1384; 0.8959 0.3719 0.3974; 0.8420 0.3668 0.6472; 0.9135 0.3590 0.9011; 0.9005 0.6419 0.1346; 0.8562 0.6256 0.3828; 0.8991 0.6188 0.6345; 0.8524 0.6116 0.8865; 0.8378 0.8960 0.1312; 0.9055 0.8677 0.3973; 0.8418 0.8650 0.6580; 0.9167 0.8466 0.9114"}}, "notes_on_the_results": {"doubts": ["In LDA the band with the layers changing roles settled on another way than in r²SCAN+rVV10, so its top (68.5 meV per formula unit) isn't counted as this route's barrier."]}, "run_times": ["tighter r²SCAN+rVV10 relaxations of the phases in our DFT code, 16 runs (96 atoms): 57 to 325 s each on 8 vCPUs (AMD EPYC, Intel Xeon).", "one route's r²SCAN+rVV10 relaxations and elastic bands in our DFT code, with starts and steps from PET-MAD, 5 runs (96 atoms): 638 to 2,825 s each on 8 vCPUs (AMD EPYC, Intel Xeon).", "a search for paths with PET-MAD, and its r²SCAN+rVV10 saddles in our DFT code, 2 runs (96 atoms): 944 to 1,152 s each on 16 vCPUs (AMD EPYC).", "r²SCAN+rVV10 single points in our DFT code, with a search for lower electronic states and Bader charges (96 atoms): 920 s on 16 vCPUs (AMD EPYC).", "the phases, bands and saddle relaxed again in r²SCAN, in our DFT code, with steps from PET-MAD (96 atoms): 2,386 s on 8 vCPUs (Intel Xeon).", "tighter r²SCAN relaxations of the phases in our DFT code (96 atoms): 599 s on 8 vCPUs (Intel Xeon).", "r²SCAN single points in our DFT code, with a search for lower electronic states (96 atoms): 696 s on 16 vCPUs (Intel Xeon).", "the phases, bands and saddle relaxed again in PBEsol, in our DFT code, with steps from PET-MAD (96 atoms): 1,984 s on 8 vCPUs (Intel Xeon).", "tighter PBEsol relaxations of the phases in our DFT code (96 atoms): 255 s on 8 vCPUs (Intel Xeon).", "PBEsol single points in our DFT code, with a search for lower electronic states (96 atoms): 125 s on 16 vCPUs (AMD EPYC).", "the phases, bands and saddle relaxed again in LDA, in our DFT code, with steps from PET-MAD (96 atoms): 2,447 s on 8 vCPUs (AMD EPYC).", "tighter LDA relaxations of the phases in our DFT code (96 atoms): 218 s on 8 vCPUs (Intel Xeon).", "LDA single points in our DFT code, with a search for lower electronic states (96 atoms): 147 s on 16 vCPUs (Intel Xeon).", "HSE06 single points in our DFT code, with a search for lower electronic states, 2 runs (96 atoms): 79 to 81 s each on one H100.", "r²SCAN+rVV10 single points in our DFT code, with a search for lower electronic states and Berry phases (96 atoms): 1,322 s on 16 vCPUs (Intel Xeon).", "r²SCAN single points in our DFT code, with a search for lower electronic states and Berry phases (96 atoms): 956 s on 16 vCPUs (AMD EPYC).", "PBEsol single points in our DFT code, with a search for lower electronic states and Berry phases (96 atoms): 280 s on 16 vCPUs (AMD EPYC).", "LDA single points in our DFT code, with a search for lower electronic states and Berry phases (96 atoms): 246 s on 16 vCPUs (AMD EPYC).", "r²SCAN+rVV10 single points in our DFT code, with a search for lower electronic states, 3 runs (96 atoms): 190 to 310 s each on 16 vCPUs (AMD EPYC)."]}